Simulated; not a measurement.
{"film": "amorphous In–Ga–Zn oxide (In:Ga:Zn = 2:1:1)", "defect": "one added H", "method": "Plane-wave PAW DFT in VASP 6.6.1, with the potentials In_d, Ga_d_GW, Zn, O and H, at 450 eV, in a periodic amorphous cell of about 72 metal atoms, made self-consistent at the one k-point (¼, ¼, ¼). Each run begins with a rough one in PBEsol, which in a charged cell gives a BRMIX warning, as it starts from neutral atoms. Every run is a single point at a structure that r²SCAN relaxed in our DFT code, in a cell that a learned potential had quenched. A defect's structure is a minimum from a search about one site. It needn't be the lowest there, nor its charge the stable one. The cell has one defect for about 100 O, and a uniform background cancels any charge. Its O are matched to the perfect film's by the least movement, which also names any vacant site, and a distance from the defect is from the nearest of that site and its H. r²SCAN and LAK are meta-GGAs, and HSE06 is a screened hybrid. A shift is a core electron's binding energy, as XPS sees it, less its element's mean in the perfect cell. An initial-state shift has no hole, and is that of the depth of r²SCAN's 1s level, for the metals too. A shift with the hole comes from the cost in total energy of taking an electron from one atom's O 1s, In 3d, Ga 2p or Zn 2p shell and out of the cell, while the valence electrons relax, without spin, and the atoms and the other core electrons are held. That cost less the 1s level's depth is set against its mean over eight O, or two atoms of that metal, drawn at random from the perfect cell, and the difference is added to the initial-state shift. A defect's cell is aligned with the perfect one on the levels of the half of the atoms that lie furthest from the defect. The atoms described are any hydroxyl's O, the nearest metal to any H on metal and, where electrons are trapped, the nearby metal or pair of metals whose spheres gain most s electrons in r²SCAN. Beside an H, those must also match the metals that hold the electrons in our DFT code. If that leaves no O or no metal, the most changed one is added, which is that within 4 Å whose 1s level the defect moves most, up or down. In, Ga and Zn count as bonded to O within 2.65, 2.35 and 2.5 Å, and to H within 2.45, 2.2 and 2.25, and H to O within 1.3.", "film's_making": "The film is modelled by 8 cubic, periodic and stoichiometric cells of 171 atoms, with no surface and no hydrogen of their own. A learned potential cooled each from a melt, at 10 K/ps from 1,900 to 700 K, at no pressure. r²SCAN relaxed the cells to zero pressure, though a cube keeps a shear stress of about 1 GPa, and aged them: it put a vacancy (neutral, and +2) or a proton at each O, or a hydride beside each metal atom, relaxed, undid that and relaxed again, and kept any form that was over 0.04 eV lower with no O–O or metal–metal bond. A wider search can still find lower ones. A sputtered or ALD film isn't made so, and its structure may differ.", "known_errors": "An initial-state shift can have the wrong sign beside a defect: in our first 450 or so defects, r²SCAN's hole added 0.4 to 1.0 eV at a hydroxyl, and took 0.3 to 1.0 eV from a metal with trapped electrons, 0.2 ± 0.1 from a hydride's metal and 0.1 ± 0.2 from an O beside a vacancy. Beside a charged defect that was alone, with no free carriers, the shifts would be roughly 0.2 eV higher for each positive charge and lower for each negative one, which can be 100% of them, and that isn't added. The few drawn atoms leave the zero of the shifts with a hole unsure by about 0.04 eV, or 8% of a shift of 0.5 eV. In five defects' cells, a cutoff of 600 eV or four k-points moved r²SCAN's shifts by at most 0.01 eV, or 2% of their mean size. Between gases, such shifts were within about 5% of those of PySCF with all electrons, though each metal had only two or three gases. No larger cell was tried, and no second code has repeated a film.", "lab_check": "Against hydroxyls' measured O 1s shifts in eight crystalline hydroxides and oxyhydroxides, r²SCAN's were 14% (0.16 eV) off on average, mostly too small, which passes our bar of 25%. LAK's and HSE06's were 12% off. In amorphous InGaZnO₄, ZnGa₂O₄ and ZnAl₂O₄, seven separations of O 1s from a metal's line, less the same in that metal's own oxide, were 92% (0.23 eV) off in r²SCAN, which misses that bar, though the sources themselves scatter by 0.1 to 0.3 eV. The shifts of metal–metal bonds in GaSe and InSe had the right sign and were 33% too small, but are too few for a test. No shift at a vacancy or a hydride was checked.", "series": "XPS shifts: added H atoms in amorphous In–Ga–Zn oxide (In:Ga:Zn = 2:1:1)", "cell": {"name": "cell 1, site 106", "atoms_with_no_defect": "In36 Ga18 Zn18 O99", "side_Å": 13.07, "film's_density_g/cm³": 6.1}, "charge": "+1", "hydrogen_is": "a hydroxyl", "atoms_within_4_Å_of_the_defect_or_described_below,_by_their_numbers_in_this_cell,_xyz_in_Å": "H 171: 0.00 0.00 0.00; O 162: -0.73 0.19 -0.61; O 114: -0.95 -0.10 2.19; In 26: -2.51 -0.24 0.73; In 23: -0.86 2.51 0.07; In 13: 0.10 0.21 -2.64; O 86: 1.18 2.37 0.30; Zn 54: 1.99 -1.96 0.55; O 93: 0.24 2.27 -2.08; Ga 45: -0.72 -1.96 2.44; O 80: 1.02 -2.33 2.06; O 170: 3.18 -0.86 -0.28; O 160: -2.15 -2.29 1.31; O 152: -2.90 1.91 0.48; O 99: 0.35 -2.05 -2.83; O 136: 2.12 0.10 -3.08; Ga 41: 2.00 2.91 -1.44; O 134: -3.67 -0.90 -0.89; In 24: -0.59 1.35 3.64; O 137: 1.90 -3.45 -0.65; O 116: -1.22 3.04 2.30", "atoms": [{"line": "O 1s of atom 162", "is": "a hydroxyl's O", "neighbours_(and_how_many_O_each_metal_has)": "In at 2.20 Å (5 O), In at 2.27 Å (6 O), In at 2.42 Å (6 O); H at 0.970 Å", "from_the_defect_Å": 0.97, "in_the_perfect_film": "In at 2.07 Å (5 O), In at 2.12 Å (6 O), In at 2.15 Å (6 O)", "moved_from_there_Å": 0.14, "initial-state_shift_in_r²SCAN_eV": 1.48, "of_which_the_change_from_the_perfect_film_eV": 1.83, "shift_with_the_hole_eV": {"r²SCAN": 2.2, "LAK": 2.34, "HSE06": 2.27}}, {"line": "In 3d of atom 23", "is": "the most changed metal within 4 Å", "neighbours": "O at 2.05, 2.14, 2.17, 2.32, 2.42 and 2.42 Å; nearest metal Zn at 3.19 Å", "from_the_defect_Å": 2.65, "in_the_perfect_film": "O at 2.07, 2.15, 2.19, 2.23, 2.35 and 2.51 Å; nearest metal In at 3.12 Å", "moved_from_there_Å": 0.21, "initial-state_shift_in_r²SCAN_eV": 0.72, "of_which_the_change_from_the_perfect_film_eV": 0.44, "shift_with_the_hole_eV": {"r²SCAN": 0.65, "LAK": 0.69, "HSE06": 0.68}}], "other_atoms_within_4_Å": {"columns": "the atom (and its neighbours), its distance from the defect in Å, its initial-state shift in r²SCAN, and the change in that from the perfect film, in eV", "rows": ["O 114 (In2Ga) 2.39 0.03 0.33", "In 26 (6 O) 2.62 0.12 0.37", "In 13 (5 O) 2.65 0.66 0.40", "O 86 (In2Ga) 2.66 -0.04 0.26", "Zn 54 (3 O) 2.84 0.65 0.22", "O 93 (In3Ga) 3.09 0.39 0.30", "Ga 45 (4 O) 3.21 0.01 0.15", "O 80 (InGaZn) 3.27 0.15 0.09", "O 170 (In2Zn) 3.31 -0.09 0.10", "O 160 (In2GaZn) 3.40 0.05 0.09", "O 152 (In3Zn) 3.51 0.55 0.29", "O 99 (InGa2Zn) 3.51 0.52 0.12", "O 136 (InGaZn) 3.74 -0.33 0.12", "Ga 41 (5 O) 3.81 -0.21 0.15", "O 134 (InGa2) 3.88 0.60 0.15", "In 24 (6 O) 3.93 -0.24 0.01", "O 137 (GaZn2) 3.99 -0.16 0.07", "O 116 (In3Zn) 4.00 0.01 0.18"]}, "initial-state_shifts_in_r²SCAN_of_the_cell's_98_O_other_than_a_hydroxyl's": {"mean_change_from_the_perfect_film_of_the_12_within_4_Å_eV": 0.17, "greatest_eV": {"here": 1.02, "at_the_same_sites_in_the_perfect_film": 1.03}, "number_over_+0.8_eV": {"here": 1, "at_the_same_sites_in_the_perfect_film": 1}}, "rough_addition_to_the_shifts_beside_the_defect_if_it_were_alone,_with_no_background_or_free_carriers,_as_a_point_charge_in_the_film's_calculated_static_permittivity_eV": 0.19, "mean_seconds_for_one_hole_on_16_vCPUs,_with_the_last_two_starting_from_r²SCAN's_orbitals": {"the start in PBEsol": 196, "r²SCAN": 372, "LAK": 472, "HSE06": 2338}, "run_times": ["r²SCAN ground state, with core levels and field gradients, in VASP, 2 runs (171 to 172 atoms): 571 to 657 s each on 16 vCPUs (AMD EPYC).", "single points with a core hole in r²SCAN, then LAK, then HSE06, in VASP, 2 runs (172 atoms): 2,392 to 4,367 s each on 16 vCPUs (AMD EPYC, Intel Xeon).", "LAK ground state, with core levels and field gradients, in VASP (172 atoms): 1,067 s on 16 vCPUs (AMD EPYC).", "HSE06 ground state, with core levels and field gradients, in VASP (172 atoms): 3,999 s on 16 vCPUs (Intel Xeon)."]}